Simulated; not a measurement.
{"formula": "Ba3Au4Zn7", "space_group": "C2/m", "property": "electric field gradients and quadrupole couplings", "method": {"name": "r²SCAN", "program": "dft", "known_error": "These runs use's own PAW data, which differ from the ground state's."}, "notes": ["The gradients are for atoms at rest. Vzz is the tensor's principal value of largest size. A coupling is the size of eQVzz/h, for the isotope's tabulated quadrupole moment Q (Stone, IAEA, INDC(NDS)-0833, 2021). A site's number counts its element's sites in the structure's order.", "Spin–orbit coupling is left out, which can move the gradients at and beside Au. In our tests it moved some heavy elements' by next to nothing, and Bi's in Bi₂Se₃ by over half."], "caution": "Some of these results are doubtful; see the notes after them.", "values": {"sites": {"Ba1": {"Vzz_1e21_V_per_m2": -4.21, "asymmetry": 0.59, "isotope": "137Ba", "quadrupole_coupling_size_MHz": 24.0, "highest_NQR_line_MHz": 12.7}, "Ba2": {"Vzz_1e21_V_per_m2": -3.85, "asymmetry": 0.02, "isotope": "137Ba", "quadrupole_coupling_size_MHz": 22.0, "highest_NQR_line_MHz": 11.0}, "Au1": {"Vzz_1e21_V_per_m2": 30.6, "asymmetry": 0.09, "Vzz_axis": "at 75° to its shortest bond (to Zn)", "isotope": "197Au", "quadrupole_coupling_size_MHz": 405, "highest_NQR_line_MHz": 203}, "Au2": {"Vzz_1e21_V_per_m2": 33.9, "asymmetry": 0.79, "Vzz_axis": "at 88° to its shortest bond (to Zn)", "isotope": "197Au", "quadrupole_coupling_size_MHz": 449, "highest_NQR_line_MHz": 247}, "Zn1": {"Vzz_1e21_V_per_m2": -1.74, "asymmetry": 0.21, "isotope": "67Zn", "quadrupole_coupling_size_MHz": 5.14, "highest_NQR_line_MHz": 1.53}, "Zn2": {"Vzz_1e21_V_per_m2": 8.58, "asymmetry": 0.07, "isotope": "67Zn", "quadrupole_coupling_size_MHz": 25.3, "highest_NQR_line_MHz": 7.59}, "Zn3": {"Vzz_1e21_V_per_m2": 3.16, "asymmetry": 0.66, "isotope": "67Zn", "quadrupole_coupling_size_MHz": 9.31, "highest_NQR_line_MHz": 2.61}, "Zn4": {"Vzz_1e21_V_per_m2": 2.37, "asymmetry": 0.86, "isotope": "67Zn", "quadrupole_coupling_size_MHz": 6.99, "highest_NQR_line_MHz": 1.89}}}, "structure": {"cell": {"a": 17.125, "b": 4.397, "c": 9.678, "beta": 119.83}, "sites": [["Ba", "2a", 0, 0, 0], ["Ba", "4i", 0.2919, 0, 0.3205], ["Au", "4i", 0.1233, 0, 0.8296], ["Au", "4i", 0.3673, 0, 0.7378], ["Zn", "2c", 0, 0, 0.5], ["Zn", "4i", 0.0988, 0, 0.3804], ["Zn", "4i", 0.3252, 0, 0.9891], ["Zn", "4i", 0.4909, 0, 0.3218]], "relaxed_in": "r²SCAN", "starting_structure": "a calculated one from the Alexandria database"}, "ground_state": {"method": "r²SCAN", "program": "dft", "energy_above_hull_meV_per_atom": 64, "magnetic_order": "none"}, "notes_on_the_results": {"notes": ["By Löwdin's projections in the DFT code, Au1's d orbitals hold 9.75 electrons, and dxy + dx²−y² − (dxz + dyz)/2 − dz² is 0.00, with z along the axis of Vzz; Au2's d orbitals hold 9.73 electrons, and dxy + dx²−y² − (dxz + dyz)/2 − dz² is −0.01, with z along the axis of Vzz. These counts move charge from anions to cations, so they compare only between sites with like neighbours, and to about 0.03 electron. A positive imbalance makes Vzz more positive, but uneven p orbitals, which aren't counted, often outweigh it.", "The gradient at Au1 and Au2 is less sure than the known error says. Those of linear gold(I) were 11 to 38% too small, and those of square-planar gold(III) up to 1.9 mm/s off, most of all where the measured one is near zero.", "At Ba1, Ba2, Zn1, Zn2, Zn3 and Zn4, a coarser mesh of k-points may change the gradient by up to a quarter, or by 0.04 × 10²¹ V/m² where it is small.", "Where the asymmetry is near 1, Vzz's sign and axis say little."]}, "run_times": {"this_property": ["r²SCAN single point with electric field gradients (14 atoms, 675 k-points): 52 s on 16 vCPUs (Intel Xeon).", "r²SCAN single point with electric field gradients on a coarser k-mesh as a check (14 atoms, 288 k-points): 39 s on 4 vCPUs (Intel Xeon).", "r²SCAN single point (14 atoms, 288 k-points): 30 s on 16 vCPUs (Intel Xeon).", "Together these used 24 vCPU-minutes."]}}